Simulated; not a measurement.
{"formula": "Sc2Mn3", "space_group": "Cmce", "property": "relaxed structure and formation energy", "method": {"name": "r²SCAN", "program": "dft", "known_error": "On magnetic metals in our tests, it missed measured formation enthalpies by 0.08 eV per atom and volumes by 2% on average. Its competing phases and elements may have used any of our builds. Put on one zero, their energies agreed within 0.13 meV per atom in nine of ten, but about one magnetic run in fifty ended in another state."}, "notes": ["The hull is built from a list of measured and predicted phases of these elements, in the same method. Most of those were relaxed by a learned potential and then loosely by DFT, which in a few left the potential's cell as it was.", "In our tests the cohesive energies of 22 transition metals missed by 0.4 eV per atom on average, and a compound carries its elements' errors in proportion.", "The states at the Fermi level are averaged over about 0.1 eV.", "A label such as Mn1 counts that element's sites, in the structure's order.", "Our list of phases has no other structure of this formula, so none was compared.", "r²SCAN can give a metal moments that are too large, or that the real one lacks, and can choose the wrong order.", "r²SCAN's large moments on Mn made several metals' volumes over 5% too large in our tests."], "values": {"formation_energy_eV_per_atom": 0.026, "energy_above_hull_meV_per_atom": 150, "cohesive_energy_eV_per_atom": 3.52, "band_gap_eV": 0.0, "states_at_fermi_level_per_eV_per_atom": 0.95, "unenhanced_sommerfeld_coefficient_mJ_per_K2_per_mol_of_atoms": 2.23, "density_g_per_cm3": 4.62, "volume_Å3_per_atom": 18.32, "magnetic_order": "antiferromagnetic", "kind_of_order_is_decided_in_this_method": true, "net_moment_μB_per_formula_unit": 0.0, "dimensions_of_bonding": 3, "is_polar": false, "nearest_neighbours_Å": {"Mn–Mn": 2.41, "Sc–Mn": 2.89}, "neighbours": {"Sc": "10 Mn at 2.89 to 3.27 Å and 5 Sc (1 at 3.33, 2 at 3.48 and 2 at 3.49 Å)", "Mn1": "4 Mn at 2.41 Å and 8 Sc (4 at 3.19, 2 at 3.24 and 2 at 3.27 Å) [distorted icosahedron]", "Mn2": "4 Mn (2 at 2.41 and 2 at 2.72 Å, the nearest two 139° apart) and 6 Sc (2 at 2.89, 2 at 2.93 and 2 at 2.94 Å)"}, "lowest_mixture_of_other_formulas": [{"formula": "ScMn2", "space_group": "Fd-3m", "share_of_atoms": 0.9, "formation_energy_eV_per_atom": -0.138, "structure_is_by_analogy": true}, {"formula": "Sc", "share_of_atoms": 0.1}], "energy_above_that_mixture_meV_per_atom": 150}, "structure": {"cell": {"a": 5.444, "b": 9.336, "c": 7.208}, "sites": [["Sc", "8f", 0, 0.1615, 0.402], ["Mn", "4a", 0, 0, 0], ["Mn", "8e", 0.25, 0.4085, 0.25]], "relaxed_in": "r²SCAN", "before_relaxation": {"source": "a guess, made by putting other elements into a known structure and scaling its cell", "space_group": "Cmce", "cell": {"a": 5.036, "b": 8.569, "c": 7.397}, "sites": [["Sc", "8f", 0, 0.1587, 0.4043], ["Mn", "4a", 0, 0, 0], ["Mn", "8e", 0.25, 0.3988, 0.25]]}}, "notes_on_the_results": {"notes": ["DFT reaches this structure both by itself and after a learned potential has taken the relaxation's first steps. No distortion of lower symmetry was looked for, except any that an order of spins or orbitals brings, so the crystal may be unstable against one.", "The formation energy is relative to hcp Sc (ferromagnetic in r²SCAN, unlike the real metal; the moments lower that metal by about 40 meV per Sc atom) and antiferromagnetic δ-Mn (lower in r²SCAN than its usual form)."]}, "run_times": {"relaxation_and_ground_state": ["The learned potential PET-OMat, first guess at the structure, which DFT may not use (10 atoms): 7 s on 4 vCPUs (AMD EPYC).", "r²SCAN single point, 5 runs (10 atoms, spin-polarised): from 24 s (75 k-points) to 54 s (288 k-points, light settings) on 4 vCPUs (AMD EPYC), summing to 3.5 min.", "r²SCAN relaxation, 16 runs (spin-polarised): from 8 s (10 atoms, 96 k-points, 2 steps) to 73 s (20 atoms, 120 k-points, 10 steps) on 16 vCPUs (AMD EPYC), summing to 8.0 min.", "r²SCAN single point, 10 runs (10 atoms, spin-polarised, light settings): from 20 s to 47 s (both of those: 240 k-points) on 4 vCPUs (AMD EPYC), summing to 4.7 min.", "r²SCAN single point, 38 runs (spin-polarised): from 9 s (10 atoms, 240 k-points, light settings) to 31 s (20 atoms, 240 k-points) on 16 vCPUs (AMD EPYC), summing to 10 min.", "r²SCAN single point with band energies (20 atoms, 240 k-points, bands at 116 k-points, spin-polarised): 70 s on 16 vCPUs (AMD EPYC).", "Together these used 5.8 vCPU-hours."]}}